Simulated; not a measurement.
{"material": "amorphous InGaZnO₄", "defect": "Nb in place of Zn", "method": "These results are calculated by density functional theory, in the hybrid HSE06 unless a key names another functional. The film is modelled by 6 periodic cells, with no surface, which were chosen from 8 for a low energy and a wide gap. First the learned potential PET-MAD-S 1.6 quenched them from the melt at about 60 K/ps, with springs to keep hot anions from pairing. r²SCAN then aged each by keeping whichever of over 100 local disturbances lowered it, and r²SCAN+rVV10 relaxed it to zero stress. Plain r²SCAN then relaxed its atoms once more. Each site is a random Zn atom of a cell. The film only relaxes about the defect, and isn't melted or annealed with it, so an impurity that was there during growth may be bonded otherwise. Our plane-wave PAW DFT code relaxed each charge at fixed volume and spin, first in r²SCAN (500 eV) from distorted starts and from the neighbouring charges' structures, and then in HSE06 (450 eV) from the best of those, at the k-point (¼, ¼, ¼), with Γ too for the band edges. Spin–orbit coupling and zero-point motion are left out. Charged cells have Kumagai and Oba's correction, and vertical levels that of Gake et al., both in our own code, with the film's dielectric constants from perturbation theory in r²SCAN, at Γ in one to three of its cells.", "known_error": "In our tests, mostly on vacancies, H and main-group guests in oxides and nitrides, a site's thermodynamic level in HSE06 moved by 0.05 eV in VASP at the same structures (root mean square), by 0.2 in a cell four times as large, and by 0.2 with 60% more starts, which moved a mean of six sites by 0.1. Most hardly moved, and a few by 1 eV or more. Those starts moved HSE06's vertical levels by 0.4 eV, and formation energies in both HSE06 and r²SCAN by 0.2, apart from two sites in Si₃N₄. Where we compared them, HSE06's gaps of such cells lay from about 1.5 eV under measured ones (SiO₂ and AlN) to about 1 over (Nb₂O₅), so whether a level near an edge is in a real film's gap isn't settled.", "check_against_measurements": "In HSE06, eleven vertical levels in amorphous oxides were 0.9 eV from measured absorption, photoemission and detrapping energies (root mean square), which misses our bar of 0.6, though an absorption also has the attraction that these leave out. The error in a change was 1.2 eV, against 2.1 for predicting none. HSE06's thermodynamic levels in two silicate glasses failed against redox potentials in melts: under 80% of pairs were in order, and changes were worse than predicting none. A melt compensates each charge and these cells don't, and the errors follow the defect's charge, by about 1 eV for each unit.", "definitions": "A level is the Fermi level at which two relaxed charges are equal in energy, whatever barrier lies between them. A vertical level keeps the atoms of its first charge, and has no attraction between electron and hole. Each method's edges are its own highest filled and lowest empty levels of the same cell with nothing added. They can be tail states, and they and the film's own traps can lie on the miscoordinated atoms that a fast quench leaves. U is the level at which a charge gains an electron less that at which it loses one. It is given only at sites where every carrier is on or beside the defect, and the spin on the Nb changes in both steps with no bond between anions made or broken, so its mean needn't be the difference of the mean levels. A carrier counts as spread if under about half of it lies in a sphere of 15 atoms' volume. So small a cell can't hold a shallow, hydrogen-like state. A state with no unpaired electron is spin-restricted. Each method has its own state of each charge, which is the lowest that it found, except that one with a spread carrier has to be 0.7 eV lower to count, and one with a carrier trapped elsewhere 0.5 eV. Charges that weren't tried can be lower, as the film itself can trap further carriers. A bond is any contact within 0.45 Å of the covalent radii's sum that no third atom bridges at over 80°. Formation energies have the Fermi level at the method's own valence edge, and exchange atoms with bcc Nb and hcp Zn. They leave out what the glass itself gained, where undoing the defect shows a gain. If the Nb held all the change, its formal valence would be the charge plus 2. An atom's spin or share is that in its Voronoi cell.", "charges_tried": ["+3", "+2", "+1", "0"], "site": "5 of 6", "place_angstrom": [2.14, 6.77, 9.43], "bonds_of_the_Zn_that_was_there_in_r2scan": "O at 1.91, O at 1.94, O at 2.00, O at 2.11 Å", "the_host_cells_atoms_by_number_of_bonds_in_r2scan": {"Ga": {"4": 8, "5": 6, "6": 1}, "In": {"5": 9, "6": 6}, "O": {"3": 26, "4": 33, "5": 1}, "Zn": {"4": 9, "5": 6}}, "structure_before_relaxing_made_from_the_r2scan_host": {"lattice_angstrom": [[10.6, -0.059, 0.395], [-0.066, 11.175, 0.141], [0.393, 0.138, 10.858]], "positions_angstrom": {"Ga1": [1.38, 1.58, 4.5], "Ga2": [7.53, 7.0, 7.79], "Ga3": [9.62, 3.79, 11.62], "Ga4": [6.83, 8.03, 1.94], "Ga5": [9.24, 5.79, 5.77], "Ga6": [1.79, 3.6, 10.09], "Ga7": [7.7, 9.01, 9.91], "Ga8": [8.9, 9.95, 2.84], "Ga9": [10.63, 9.94, 10.48], "Ga10": [6.16, 10.02, 4.34], "Ga11": [10.18, 0.3, 7.82], "Ga12": [4.55, 5.73, 8.02], "Ga13": [0.6, 0.94, 1.08], "Ga14": [3.79, 7.86, 2.95], "Ga15": [2.96, 10.73, 3.1], "In16": [4.74, 8.88, 8.29], "In17": [4.04, 1.18, 6.01], "In18": [5.61, 6.95, 5.17], "In19": [6.97, 5.19, 2.85], "In20": [2.23, 6.42, 6.03], "In21": [8.05, 1.34, 9.71], "In22": [6.56, 4.03, 5.97], "In23": [4.73, 2.64, 8.94], "In24": [10.04, 5.07, 8.82], "In25": [2.7, 0.05, 8.93], "In26": [8.59, 1.82, 3.44], "In27": [10.65, 8.45, 7.77], "In28": [0.81, 7.82, 3.64], "In29": [9.82, 7.12, 0.9], "In30": [0.23, 4.5, 3.02], "O31": [0.6, 2.84, 11.37], "O32": [8.21, 6.08, 9.19], "O33": [2.21, 4.14, 2.46], "O34": [0.51, 6.43, 2.05], "O35": [2.48, 11.25, 4.87], "O36": [0.88, 3.6, 8.49], "O37": [1.32, 8.24, 10.39], "O38": [10.33, 5.34, 10.89], "O39": [8.12, 6.76, 2.06], "O40": [5.58, 7.15, 3.04], "O41": [2.74, 2.77, 5.14], "O42": [0.54, 1.57, 6.31], "O43": [2.83, 6.67, 3.99], "O44": [5.39, 4.55, 9.18], "O45": [3.86, 10.44, 7.25], "O46": [8.47, 1.33, 7.61], "O47": [1.84, 1.09, 2.49], "O48": [6.68, 8.7, 5.5], "O49": [3.15, 2.37, 10.46], "O50": [8.86, 3.96, 2.55], "O51": [7.97, 11.05, 4.67], "O52": [1.2, -0.35, -0.07], "O53": [6.78, 8.56, 8.34], "O54": [3.13, 1.77, 7.86], "O55": [9.65, 8.81, 4.06], "O56": [5.58, 0.54, 4.77], "O57": [8.51, 3.34, 10.25], "O58": [6.19, 5.92, 7.02], "O59": [2.16, 9.14, 2.52], "O60": [5.65, 2.38, 6.96], "O61": [4.06, 10.01, 10.06], "O62": [4.07, 7.58, 6.56], "O63": [4.29, 9.35, 4.07], "O64": [10.51, 2.56, 4.36], "O65": [3.48, 7.29, 1.2], "O66": [7.12, 10.67, 10.28], "O67": [7.86, 2.65, 5.19], "O68": [10.95, 5.73, 5.14], "O69": [5.98, 4.92, 0.96], "O70": [9.68, 0.44, 2.34], "O71": [9.35, 9.18, 1.2], "O72": [4.34, 11.2, 1.99], "O73": [1.4, 8.38, 5.66], "O74": [4.21, 7.08, 9.25], "O75": [0.95, 6.62, 7.83], "O76": [9.0, 7.33, 6.73], "O77": [7.11, 1.85, 1.99], "O78": [5.32, 4.84, 4.45], "O79": [6.61, 8.07, 11.09], "O80": [1.01, 10.21, 8.31], "O81": [9.51, 10.02, 7.08], "O82": [9.87, 11.61, 9.85], "O83": [7.02, 9.69, 2.68], "O84": [9.47, 8.56, 9.65], "O85": [2.6, 5.19, 10.42], "O86": [4.55, 2.83, 2.53], "O87": [6.02, 1.85, 10.33], "O88": [9.13, 4.42, 7.02], "O89": [7.72, 5.6, 4.8], "O90": [3.25, 4.88, 7.04], "Zn91": [2.38, 8.95, 0.52], "Zn92": [7.26, 0.97, 6.08], "Zn93": [7.14, 4.77, 10.0], "Zn94": [3.66, 4.05, 3.83], "Zn95": [3.07, 9.4, 5.75], "Zn96": [8.57, 9.28, 5.63], "Zn97": [1.99, 3.18, 6.99], "Zn98": [5.28, 6.62, 10.97], "Zn99": [5.12, -0.26, 0.12], "Zn100": [5.55, 1.21, 2.92], "Zn101": [2.28, 5.76, 1.36], "Zn102": [5.82, 2.95, 1.01], "Zn103": [2.97, 2.49, 1.53], "Zn104": [9.54, 2.65, 6.36], "Nb105": [2.14, 6.77, 9.43]}}, "gap_in_hse06_ev": 2.5, "gap_in_r2scan_ev": 1.34, "levels": [{"charges": "+3/+2", "above_valence_edge_in_hse06_ev": null, "below_conduction_edge_in_hse06_ev": null, "notes_on_hse06": ["Here there is no value, as a carrier is spread over the cell at charge +2."]}, {"charges": "+2/+1", "above_valence_edge_in_hse06_ev": null, "below_conduction_edge_in_hse06_ev": null, "notes_on_hse06": ["Here there is no value, as a carrier is spread over the cell at charge +2 and +1."]}, {"charges": "+1/0", "above_valence_edge_in_hse06_ev": null, "below_conduction_edge_in_hse06_ev": null, "notes_on_hse06": ["Here there is no value, as a carrier is spread over the cell at charge +1 and 0."]}], "states_in_hse06": [{"charge": "+3", "unpaired_electrons": 0, "lowest_of_the_charges_tried_at_fermi_levels": "throughout the gap", "formation_energy_in_r2scan_ev": -6.42, "correction_included_in_hse06_ev": 1.38, "bonds_of_the_added_Nb": "O at 1.81, O at 1.89, O at 1.91, O at 2.01, O at 2.05 Å", "other_minima": [{"uncorrected_energy_over_this_in_hse06_ev": 0.16, "unpaired_electrons": 0}], "unpaired_electrons_tried_in_either_method": [0], "starts": {"HSE06": 2, "r²SCAN": 6}, "largest_force_ev_per_angstrom": 0.05, "relaxed_positions_of_atoms_that_moved_over_0.15_angstrom": {"Ga3": [9.22, 3.09, 11.89], "Ga6": [1.69, 3.46, 10.19], "Ga9": [10.48, 10.09, 10.43], "Ga12": [4.52, 5.79, 7.88], "In18": [5.78, 6.92, 5.17], "In21": [7.94, 1.34, 9.53], "In24": [9.79, 4.74, 8.97], "In26": [8.67, 1.65, 3.59], "O31": [0.45, 2.71, 11.4], "O37": [1.54, 8.1, 10.38], "O38": [10.72, 5.79, 10.52], "O44": [5.24, 4.67, 9.22], "O53": [6.67, 8.43, 8.38], "O62": [4.17, 7.4, 6.56], "O74": [3.86, 7.04, 9.17], "O75": [1.13, 6.74, 7.79], "O77": [7.38, 1.97, 1.85], "O85": [2.55, 5.1, 10.55], "Zn101": [2.34, 5.78, 1.6], "Nb105": [1.89, 6.56, 9.5]}}, {"charge": "+2", "unpaired_electrons": 1, "carriers": "some spread over the cell", "bonds_of_the_added_Nb": "O at 1.80, O at 1.88, O at 1.91, O at 2.00, O at 2.05 Å", "atoms_with_most_spin": [{"atom": "In19", "spin": 0.03, "from_the_added_atom_angstrom": 6.5, "bonds": "O at 2.08, O at 2.14, O at 2.16, O at 2.20, O at 2.32, O at 2.51 Å"}], "other_minima": [{"uncorrected_energy_over_this_in_hse06_ev": 0.18, "unpaired_electrons": 1}], "unpaired_electrons_tried_in_either_method": [1], "starts": {"HSE06": 3, "r²SCAN": 9}, "largest_force_ev_per_angstrom": 0.017, "relaxed_positions_of_atoms_that_moved_over_0.15_angstrom": {"Ga3": [9.22, 3.08, 11.9], "Ga6": [1.7, 3.45, 10.19], "Ga9": [10.49, 10.09, 10.43], "In18": [5.78, 6.92, 5.17], "In21": [7.95, 1.34, 9.54], "In24": [9.79, 4.73, 8.97], "In26": [8.66, 1.64, 3.6], "O31": [0.46, 2.7, 11.4], "O37": [1.54, 8.1, 10.37], "O38": [10.73, 5.79, 10.53], "O44": [5.24, 4.67, 9.23], "O53": [6.69, 8.44, 8.38], "O62": [4.17, 7.4, 6.56], "O74": [3.86, 7.04, 9.18], "O75": [1.13, 6.73, 7.79], "O77": [7.39, 1.96, 1.85], "O85": [2.55, 5.1, 10.55], "Zn101": [2.35, 5.78, 1.6], "Nb105": [1.9, 6.56, 9.51]}}, {"charge": "+1", "unpaired_electrons": 0, "carriers": "some spread over the cell", "bonds_of_the_added_Nb": "O at 1.80, O at 1.88, O at 1.91, O at 2.00, O at 2.05 Å", "other_minima": [{"uncorrected_energy_over_this_in_hse06_ev": 0.21, "unpaired_electrons": 0}, {"uncorrected_energy_over_this_in_hse06_ev": 0.38, "unpaired_electrons": 2}], "unpaired_electrons_tried_in_either_method": [0, 2], "starts": {"HSE06": 5, "r²SCAN": 17}, "largest_force_ev_per_angstrom": 0.028, "relaxed_positions_of_atoms_that_moved_over_0.15_angstrom": {"Ga3": [9.22, 3.09, 11.89], "Ga6": [1.7, 3.45, 10.19], "Ga9": [10.49, 10.09, 10.43], "In18": [5.77, 6.92, 5.17], "In20": [2.28, 6.38, 5.89], "In21": [7.95, 1.35, 9.54], "In24": [9.79, 4.74, 8.97], "In26": [8.66, 1.64, 3.6], "O31": [0.46, 2.7, 11.4], "O37": [1.54, 8.11, 10.37], "O38": [10.73, 5.79, 10.53], "O43": [2.74, 6.68, 3.85], "O44": [5.24, 4.67, 9.23], "O62": [4.17, 7.4, 6.56], "O74": [3.86, 7.04, 9.18], "O75": [1.13, 6.73, 7.79], "O77": [7.39, 1.96, 1.85], "O85": [2.55, 5.1, 10.55], "Zn101": [2.35, 5.79, 1.6], "Nb105": [1.89, 6.56, 9.51]}}, {"charge": "0", "unpaired_electrons": 1, "carriers": "some spread over the cell", "bonds_of_the_added_Nb": "O at 1.88, O at 1.92, O at 1.97, O at 2.09, O at 2.50, O at 2.71 Å", "atoms_with_most_spin": [{"atom": "Nb105", "spin": 0.78}], "other_minima": [{"uncorrected_energy_over_this_in_hse06_ev": 0.52, "unpaired_electrons": 3}, {"uncorrected_energy_over_this_in_hse06_ev": 0.71, "unpaired_electrons": 3}], "unpaired_electrons_tried_in_either_method": [1, 3], "starts": {"HSE06": 5, "r²SCAN": 15}, "largest_force_ev_per_angstrom": 0.026, "relaxed_positions_of_atoms_that_moved_over_0.15_angstrom": {"Ga6": [1.81, 3.38, 10.07], "Ga9": [10.49, 10.09, 10.49], "In24": [9.89, 4.91, 8.81], "O37": [1.45, 7.95, 10.41], "O38": [10.54, 5.41, 10.81], "O57": [8.61, 3.46, 10.19], "O62": [4.15, 7.4, 6.6], "O74": [4.02, 7.05, 9.24], "O75": [0.81, 6.61, 7.89], "O85": [2.61, 5.03, 10.56], "O90": [3.01, 4.98, 7.34], "Zn101": [2.31, 5.78, 1.58], "Nb105": [2.04, 6.41, 9.42]}}]}